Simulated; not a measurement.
{"material": "amorphous SiO₂/largely crystalline HfO₂ with an oxide layer of 75% Mo and 25% Pb", "family": "dipole layers between amorphous silica and largely crystalline hafnia", "design": {"dopant": "Mo", "codopant": "Pb", "share": 25}, "added_cations_1e14_per_cm2": {"Mo": 5.44, "Pb": 1.81}, "method": "Learned potentials made this structure. NEP89 quenched the two films, and PET-MAD relaxed them, and then, with every mass set to 25 u, melted the middle of the stack at 5000 K, held it at 3200 K for 4.5 ps, cooled it to 1400 K in 9 ps and then to 100 K, and relaxed it. r²SCAN at 500 eV (PAW, Γ point, dipole correction) then relaxed it for up to 12 steps, towards 0.12 eV/Å. Atoms tagged 0 stayed where the potentials put them, and those tagged 2 moved as one body. The undoped stacks' and crystalline oxides' values were calculated beforehand in the DFT code, with the same PAW files. A threshold shift is the vacuum step of a blank, which is the same stack with a layer of HfO₂, less this stack's.", "check_against_measurements": "This method missed its check: for six elements, differences between mean shifts were 0.32 V off, where 0.25 was allowed and predicting no change gives 0.44. That supports a large change's direction, and not its size. The other quantities are unchecked. No measured shift was compared for Mo. No measured shift was compared for Pb.", "limits": "There is no silicon channel, gate metal or fixed charge, and the layer was put at the interface by hand. The potentials have no explicit long-range electrostatics. PET-MAD's energies favour large dipoles more than r²SCAN's do, so it probably exaggerates differences between layers. The slab's free faces can set its gap. The melt's height is fixed by an assumed volume for each oxide, which the added thickness mostly repeats.", "note": "This is one small glass. Its step scatters from glass to glass by 0.6 to 1.2 V, depending on the layer, so only the mean of many is a prediction. A state's shares are as the DFT code divides it among the atoms, and another division would give other shares.", "zero_of_the_shifts": "The blank only adds HfO₂ to HfO₂, which should shift nothing, yet its vacuum step lies 0.26 ± 0.05 V from that of the stack with no layer, for an unknown cause. So the zero of these shifts is unsure by about that much, and those from the blank were mostly more negative than the measured ones.", "threshold_shift_of_all_cells_V": {"mean": -0.467, "standard_error": 0.072, "cells": 124, "mean_from_the_stack_with_no_layer": -0.209}, "r2SCAN": {"vacuum_step_hafnia_less_silica_eV": -1.809, "slab_gap_eV": 1.732, "highest_filled_state_shares": {"Si": 0.03, "O": 0.77, "Hf": 0.0, "Mo": 0.02, "Pb": 0.18}, "lowest_empty_state_shares": {"Si": 0.0, "O": 0.36, "Hf": 0.04, "Mo": 0.6, "Pb": 0.0}, "threshold_shift_V": 0.3, "largest_force_left_eV_per_angstrom": 0.085, "dopants": {"Mo": {"effective_coordination_number": 4.36, "oxygen_bond_angstrom": 1.81, "share_of_its_oxygens_on_Si": 0.17, "share_of_its_oxygens_on_Hf": 0.62}, "Pb": {"effective_coordination_number": 4.45, "oxygen_bond_angstrom": 2.467, "share_of_its_oxygens_on_Si": 0.2, "share_of_its_oxygens_on_Hf": 0.6}}, "Si_O_Si_bridges": 45, "oxygens_on_one_Si": 6, "O_O_bonds": 0}, "structure_from_the_learned_potentials": {"cell_angstrom": [10.5, 10.5, 31.0], "elements": "Si O O O O O O Si O Si O O Si O Si Si O O O O O O O Si O Si Si Si O Si O O Si O Si O O O Si Si O O O O O O Si Si O O O O O O Si Si O O O O O Si Si O O O O Si O Si O Si O Hf Hf O Hf Hf Hf O O Hf Hf O O Hf Hf O Hf O O O O O O O Hf O Hf Hf O O O Hf O O O O O O Hf O O Hf O O O Hf O O O Hf O O O Hf O Hf O O O O O O O Hf Hf O Hf Hf O O O O O O O Mo O Pb Mo Pb O O O O Mo O O O O O O O O O O Mo O O Mo Mo", "tags": "0001010101010001011001101010100111000001011010011110001100101100101111101222212122212212112121222111122122112211111112222221122111212121122121111111111111111111111111111111", "positions_angstrom": [[4.192, 7.309, 6.537], [10.113, 2.678, 7.213], [5.676, 0.878, 5.415], [4.218, 4.633, 12.326], [7.445, 2.252, 6.921], [2.603, 8.33, 10.446], [2.158, 2.069, 6.692], [3.869, 9.024, 11.283], [2.629, 6.923, 6.31], [1.729, 1.688, 12.927], [1.363, 6.406, 8.638], [2.405, 5.731, 10.903], [7.486, 5.762, 8.872], [6.693, 7.176, 8.759], [5.198, 10.013, 6.234], [8.328, 0.319, 10.049], [8.448, 8.192, 6.671], [7.715, 5.128, 10.349], [8.838, 6.277, 12.424], [10.499, 6.681, 6.27], [5.989, 3.708, 5.548], [3.805, 3.45, 10.087], [0.236, 7.278, 10.893], [3.377, 1.341, 7.488], [9.616, 8.814, 12.82], [1.363, 6.176, 7.01], [9.962, 10.37, 12.541], [5.959, 2.256, 6.298], [3.853, 8.596, 12.834], [1.162, 3.162, 7.374], [6.44, 9.789, 7.256], [5.758, 7.9, 14.807], [1.645, 6.987, 10.163], [9.62, 0.134, 10.982], [8.837, 1.728, 7.518], [5.156, 6.067, 6.178], [8.263, 9.516, 9.074], [6.666, 4.734, 7.918], [5.213, 7.354, 9.375], [9.465, 2.614, 13.464], [4.788, 8.552, 5.631], [5.869, 10.441, 13.246], [4.83, 5.892, 10.001], [4.737, 2.256, 7.398], [6.933, 0.486, 10.861], [1.644, 3.34, 8.929], [6.424, 5.077, 6.324], [5.66, 0.738, 11.839], [9.076, 1.028, 13.316], [3.024, 1.81, 13.872], [0.577, 2.708, 13.486], [8.926, 6.031, 8.188], [8.643, 1.626, 9.126], [3.774, 10.405, 6.904], [5.429, 3.712, 12.94], [8.085, 4.932, 11.934], [4.245, 7.67, 8.135], [7.83, 5.786, 5.823], [5.198, 8.451, 10.518], [1.404, 4.589, 6.687], [0.724, 6.816, 13.481], [10.128, 7.292, 12.436], [8.938, 6.659, 6.678], [8.978, 0.225, 6.906], [1.03, 0.199, 12.859], [2.813, 1.052, 8.985], [8.949, 3.573, 12.244], [2.553, 2.411, 9.907], [1.974, 2.085, 11.355], [3.808, 4.914, 10.777], [6.725, 4.672, 12.785], [8.029, 9.513, 7.464], [4.418, 3.568, 17.029], [9.493, 1.553, 25.158], [4.246, 9.386, 24.057], [0.747, 7.947, 25.581], [5.994, 1.551, 25.158], [0.942, 3.232, 20.191], [9.493, 6.802, 25.157], [3.943, 10.417, 19.324], [2.495, 8.27, 23.764], [7.743, 9.389, 24.06], [2.495, 6.799, 25.154], [4.301, 4.404, 21.893], [0.741, 5.507, 25.524], [0.744, 4.136, 24.055], [9.548, 5.586, 21.467], [7.739, 5.509, 25.53], [2.58, 0.303, 21.13], [2.414, 8.792, 20.395], [7.746, 2.701, 25.584], [7.644, 7.06, 22.022], [5.995, 3.022, 23.769], [0.767, 4.418, 21.924], [7.746, 7.95, 25.585], [4.244, 7.948, 25.583], [7.743, 4.139, 24.058], [2.561, 4.42, 20.03], [4.441, 8.451, 20.046], [5.956, 0.566, 21.434], [7.715, 9.632, 22.0], [2.495, 3.019, 23.763], [4.242, 2.698, 25.583], [3.774, 10.214, 17.268], [7.74, 0.26, 25.533], [9.482, 0.3, 23.573], [7.748, 1.719, 21.65], [5.437, 10.381, 16.077], [0.747, 2.698, 25.582], [2.49, 0.295, 23.572], [2.613, 5.902, 21.411], [7.692, 4.469, 21.791], [4.351, 9.673, 21.85], [4.232, 3.049, 20.297], [2.561, 1.959, 19.883], [2.034, 9.09, 17.337], [3.363, 9.233, 15.26], [0.745, 9.386, 24.056], [9.493, 8.274, 23.769], [5.99, 0.299, 23.573], [0.741, 0.257, 25.526], [4.244, 4.137, 24.056], [2.491, 5.545, 23.571], [8.815, 3.122, 14.888], [4.211, 1.656, 21.736], [5.995, 6.799, 25.157], [5.988, 5.548, 23.571], [5.951, 5.731, 21.471], [9.66, 0.454, 16.771], [0.561, 9.656, 21.879], [4.245, 0.256, 25.528], [2.77, 6.363, 16.544], [5.996, 8.272, 23.769], [0.589, 1.671, 21.404], [9.482, 5.549, 23.572], [7.626, 3.133, 20.046], [9.435, 0.53, 21.478], [9.494, 3.023, 23.769], [2.495, 1.55, 25.156], [0.42, 8.4, 20.179], [4.244, 5.506, 25.527], [3.363, 6.664, 19.424], [8.945, 1.462, 19.507], [0.771, 6.841, 21.441], [4.344, 8.272, 17.935], [6.337, 9.519, 20.038], [6.316, 7.126, 19.897], [10.228, 1.014, 18.256], [0.89, 7.121, 18.622], [5.392, 5.561, 17.504], [5.0, 9.395, 14.57], [2.8, 6.631, 13.928], [0.541, 2.587, 18.162], [2.313, 4.002, 15.351], [9.091, 9.447, 20.046], [5.595, 2.333, 12.106], [2.498, 7.429, 17.867], [5.934, 1.944, 19.876], [2.979, 1.428, 16.56], [9.879, 5.003, 16.828], [9.113, 7.062, 20.031], [0.759, 10.372, 19.188], [9.542, 4.132, 20.052], [7.857, 3.354, 17.931], [4.242, 0.14, 11.235], [7.261, 5.338, 16.062], [4.34, 6.983, 21.668], [8.49, 4.151, 16.422], [5.908, 4.459, 19.833], [5.069, 3.419, 14.487], [3.545, 2.88, 15.566], [7.69, 8.238, 20.628]]}, "structure_after_r2SCAN": {"cell_angstrom": [10.5, 10.5, 31.0], "elements": "Si O O O O O O Si O Si O O Si O Si Si O O O O O O O Si O Si Si Si O Si O O Si O Si O O O Si Si O O O O O O Si Si O O O O O O Si Si O O O O O Si Si O O O O Si O Si O Si O Hf Hf O Hf Hf Hf O O Hf Hf O O Hf Hf O Hf O O O O O O O Hf O Hf Hf O O O Hf O O O O O O Hf O O Hf O O O Hf O O O Hf O O O Hf O Hf O O O O O O O Hf Hf O Hf Hf O O O O O O O Mo O Pb Mo Pb O O O O Mo O O O O O O O O O O Mo O O Mo Mo", "tags": "0001010101010001011001101010100111000001011010011110001100101100101111101222212122212212112121222111122122112211111112222221122111212121122121111111111111111111111111111111", "positions_angstrom": [[4.192, 7.309, 6.537], [10.113, 2.678, 7.213], [5.676, 0.878, 5.415], [4.192, 4.6, 12.342], [7.445, 2.252, 6.921], [2.58, 8.341, 10.395], [2.158, 2.069, 6.692], [3.857, 9.072, 11.165], [2.629, 6.923, 6.31], [1.646, 1.62, 12.845], [1.363, 6.406, 8.638], [2.4, 5.737, 10.915], [7.486, 5.762, 8.872], [6.693, 7.176, 8.759], [5.198, 10.013, 6.234], [8.31, 0.326, 10.03], [8.448, 8.192, 6.671], [7.646, 5.129, 10.355], [8.802, 6.204, 12.43], [10.499, 6.681, 6.27], [5.989, 3.708, 5.548], [3.797, 3.448, 10.104], [0.23, 7.249, 10.915], [3.377, 1.341, 7.488], [9.521, 8.766, 12.783], [1.363, 6.176, 7.01], [9.896, 10.31, 12.509], [5.959, 2.256, 6.298], [3.881, 8.591, 12.696], [1.162, 3.162, 7.374], [6.44, 9.789, 7.256], [5.885, 7.832, 14.62], [1.629, 6.982, 10.155], [9.601, 0.106, 10.954], [8.837, 1.728, 7.518], [5.156, 6.067, 6.178], [8.263, 9.516, 9.074], [6.666, 4.734, 7.918], [5.213, 7.354, 9.375], [9.389, 2.563, 13.346], [4.788, 8.552, 5.631], [5.902, 10.327, 13.128], [4.824, 5.921, 10.058], [4.737, 2.256, 7.398], [6.906, 0.561, 10.809], [1.644, 3.34, 8.929], [6.424, 5.077, 6.324], [5.645, 0.743, 11.804], [9.008, 0.978, 13.258], [2.967, 1.728, 13.762], [0.502, 2.645, 13.394], [8.926, 6.031, 8.188], [8.643, 1.626, 9.126], [3.774, 10.405, 6.904], [5.361, 3.693, 13.039], [8.019, 4.882, 11.923], [4.245, 7.67, 8.135], [7.83, 5.786, 5.823], [5.204, 8.526, 10.437], [1.404, 4.589, 6.687], [0.641, 6.828, 13.521], [10.066, 7.25, 12.434], [8.938, 6.659, 6.678], [8.978, 0.225, 6.906], [0.97, 0.126, 12.828], [2.813, 1.052, 8.985], [8.885, 3.506, 12.116], [2.549, 2.408, 9.892], [1.916, 2.041, 11.303], [3.804, 4.912, 10.794], [6.693, 4.605, 12.843], [8.029, 9.513, 7.464], [3.933, 3.185, 17.234], [8.964, 1.302, 24.62], [3.716, 9.135, 23.519], [0.218, 7.696, 25.043], [5.465, 1.3, 24.62], [0.415, 2.931, 19.585], [8.964, 6.551, 24.619], [3.528, 10.186, 18.926], [1.966, 8.019, 23.226], [7.214, 9.138, 23.522], [1.966, 6.548, 24.616], [3.768, 4.126, 21.289], [0.212, 5.256, 24.986], [0.215, 3.885, 23.517], [9.067, 5.302, 20.935], [7.21, 5.258, 24.992], [2.081, 0.1, 20.58], [1.877, 8.592, 19.817], [7.216, 2.45, 25.046], [7.1, 6.835, 21.542], [5.466, 2.771, 23.231], [0.278, 4.125, 21.378], [7.216, 7.7, 25.047], [3.715, 7.696, 25.045], [7.214, 3.888, 23.52], [1.996, 4.134, 19.435], [3.912, 8.159, 19.648], [5.393, 0.334, 20.87], [7.206, 9.37, 21.473], [1.965, 2.768, 23.225], [3.713, 2.447, 25.045], [3.452, 9.908, 16.89], [7.21, 0.009, 24.995], [8.953, 0.049, 23.035], [7.216, 1.456, 21.152], [5.171, 10.304, 15.855], [0.218, 2.447, 25.044], [1.961, 0.044, 23.034], [2.099, 5.559, 20.875], [7.175, 4.229, 21.282], [3.81, 9.431, 21.372], [3.713, 2.793, 19.499], [2.011, 1.664, 19.242], [1.664, 8.844, 16.822], [3.326, 8.854, 15.014], [0.216, 9.135, 23.518], [8.964, 8.023, 23.231], [5.46, 0.048, 23.035], [0.212, 0.006, 24.987], [3.715, 3.886, 23.518], [1.962, 5.294, 23.033], [8.703, 3.13, 14.713], [3.668, 1.433, 21.078], [5.466, 6.548, 24.619], [5.459, 5.297, 23.033], [5.401, 5.449, 20.96], [8.979, 0.175, 16.202], [0.006, 9.376, 21.347], [3.716, 0.005, 24.99], [2.358, 6.105, 16.15], [5.466, 8.021, 23.231], [0.077, 1.377, 20.817], [8.953, 5.298, 23.034], [7.111, 2.874, 19.565], [8.897, 0.258, 20.936], [8.965, 2.772, 23.231], [1.965, 1.299, 24.618], [-0.115, 8.141, 19.656], [3.715, 5.254, 24.989], [2.845, 6.389, 18.996], [8.368, 1.17, 18.979], [0.28, 6.553, 20.875], [3.923, 7.982, 17.571], [5.815, 9.221, 19.557], [5.791, 6.833, 19.401], [9.594, 0.705, 17.678], [0.375, 6.911, 18.088], [5.014, 5.347, 17.125], [4.989, 9.231, 14.353], [2.739, 6.621, 13.778], [-0.064, 2.268, 17.579], [2.053, 3.727, 15.322], [8.538, 9.161, 19.52], [5.546, 2.292, 12.251], [2.013, 7.198, 17.436], [5.465, 1.682, 19.315], [2.604, 1.159, 16.296], [9.607, 4.903, 16.829], [8.572, 6.772, 19.542], [0.143, 10.04, 18.536], [9.026, 3.837, 19.559], [7.386, 3.195, 17.496], [4.214, 0.191, 11.186], [7.09, 5.385, 15.844], [3.805, 6.713, 21.226], [8.246, 4.138, 16.21], [5.442, 4.223, 19.303], [4.884, 3.451, 14.594], [3.302, 2.644, 15.516], [7.16, 7.959, 20.136]]}, "run_times": ["melt and quench of 2 cells with the learned potential PET-MAD, 64 runs (172 atoms): 2,298 to 9,386 s each on 4 vCPUs (AMD EPYC, Intel Xeon).", "r²SCAN relaxation, 128 runs (172 atoms): 112 to 1,208 s each on 16 vCPUs (AMD EPYC, Intel Xeon).", "HSE06 single point, 4 runs (172 atoms): 526 to 946 s each on 16 vCPUs (AMD EPYC, Intel Xeon)."]}